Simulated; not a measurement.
{"formula": "PbSe", "space_group": "Fm-3m", "property": "a dopant's or impurity's charge states, levels and formation energy", "of": {"defect": "Ce on Pb's site"}, "series": ["Guests on Pb's site in PbSe (Fm-3m)", "Ce on Pb's site in different crystals"], "results": {"r²SCAN+rVV10": {"method": {"name": "r²SCAN+rVV10 supercell at one k-point, searched from several starting structures in PBEsol, corrected for its size, and set against HSE06's band edges, with the energies of the states that are stable or nearly so from a larger supercell of 128 atoms at four k-points", "program": "VASP 6.6.1 for the supercells and the alignment of the band edges, and our DFT code for the host's permittivities, gap in HSE06 and competing phases, with our own scripts for the search, the relaxations and the size correction", "known_error": "Levels of a 4f shell weren't checked against measurement. In r²SCAN, Eu's lay 1.1 and 2.9 eV nearer the valence band, in two crystals, than an empirical model of spectra puts them. For impurities of all sorts it missed our pass mark in Ge, since it lacked over a fifth of the levels and it often mistook the change from one guest to another: 29 levels were 24% of the gap off on average, and mostly too high. The tests of the method as it's run here weren't blind: the calculation, and our rules for which values count, were refined after results on those cases had been seen, though nothing was fitted to them. Formation energies were checked only for 8 interstitial 3d metals in Si, and were 0.43 eV (16%) from measured ones on average, and mostly too low.", "formation_energies": "They are VASP's, all lowered by 0.03 eV, which is our DFT code's difference from it on single points at a charge of +1, each with its own elements. That is because VASP's PAW files here are lighter."}, "values": {"host_band_gap_in_HSE06_eV": 0.72, "stable_charges": [1, 0], "further_charges_may_be_stable": true, "transition_levels": [{"charges": "+1/0", "above_valence_band_eV": null, "below_conduction_band_eV": null}], "formation_energy_with_fermi_level_at_valence_band_top_eV": {"+2": -4.02, "+1": -4.17, "0": null}, "formation_energy_with_fermi_level_in_mid_gap_eV": -3.81, "growth_for_these_energies": {"chemical_potentials_from_elements_at_0_K_eV": {"Ce": 0.0, "Pb": 0.0}}, "unpaired_electrons": {"+1": 1}}, "bader_charges": {"method": "Bader's partition of r²SCAN+rVV10's density in our DFT code, on VASP's structures and spins, in units of e. They are usually much smaller than formal charges.", "by_the_cell's_charge": {"+1": {"guest": 1.79, "atom_that_it_replaces": 0.96, "nearest_neighbours": [{"element": "Se", "count": 6, "mean_charge": -1.02, "in_the_perfect_crystal": -0.96}]}}}, "second_code": {"method": "Our DFT code repeated the stable states in r²SCAN+rVV10 as single points on VASP's structures and spins, with its own PAW files and its own energies of the elements. It then searched each for a lower electronic state, with the spin free and the atoms held. The structures, the band edges, any change in a larger supercell and any hydrogen-like estimate are taken from the first calculation, so those aren't checked.", "formation_energy_from_the_elements_in_mid_gap": {"VASP_eV": -3.78, "dft_eV": -3.81, "difference_as_percent": -0.7}, "search_by_charge": {"+1": "It found no state more than 0.05 eV lower."}}}, "HSE06": {"method": {"name": "HSE06 supercell at one k-point, with the atoms relaxed from where r²SCAN+rVV10 left them after a search in PBEsol, and corrected for its size, with r²SCAN+rVV10's changes of energy in a larger supercell of 128 atoms at four k-points", "program": "Our DFT code, after the semilocal runs in VASP 6.6.1, with our own scripts for the search, the relaxations and the size correction", "known_error": "Levels of a 4f shell weren't checked against measurement. In r²SCAN, Eu's lay 1.1 and 2.9 eV nearer the valence band, in two crystals, than an empirical model of spectra puts them. For impurities of all sorts it missed our pass mark in Ge, since it lacked over a fifth of the levels and it often mistook the change from one guest to another: 30 levels were 24% of the gap off on average, and mostly too high. The tests of the method as it's run here weren't blind: the calculation, and our rules for which values count, were refined after results on those cases had been seen, though nothing was fitted to them."}, "values": {"host_band_gap_eV": 0.72, "stable_charges": [1, 0], "further_charges_may_be_stable": true, "transition_levels": [{"charges": "+1/0", "above_valence_band_eV": null, "below_conduction_band_eV": null}]}}, "DD-RSH-CAM": {"method": {"name": "DD-RSH-CAM supercell at one k-point, with the atoms relaxed from where r²SCAN+rVV10 left them after a search in PBEsol, and corrected for its size, with r²SCAN+rVV10's changes of energy in a larger supercell of 128 atoms at four k-points", "program": "Our DFT code, after the semilocal runs in VASP 6.6.1, with our own scripts for the search, the relaxations and the size correction", "known_error": "Levels of a 4f shell weren't checked against measurement. In r²SCAN, Eu's lay 1.1 and 2.9 eV nearer the valence band, in two crystals, than an empirical model of spectra puts them. For impurities of all sorts it missed our pass mark in Ge, since it lacked over a fifth of the levels and it often mistook the change from one guest to another: 30 levels were 23% of the gap off on average, and mostly too high. The tests of the method as it's run here weren't blind: the calculation, and our rules for which values count, were refined after results on those cases had been seen, though nothing was fitted to them."}, "values": {"host_band_gap_eV": 0.54, "stable_charges": [1, 0], "further_charges_may_be_stable": true, "transition_levels": [{"charges": "+1/0", "above_valence_band_eV": null, "below_conduction_band_eV": null}]}}}, "formation_energy_from_the_elements_in_mid_gap": {"about": "The guest comes from its element at 0 K, and any atom that it replaces returns to its own, so no compound limits their chemical potentials. The Fermi level is in the middle of HSE06's gap, and each method has its own lowest charge there. The elements have r²SCAN's structures and magnetic orders in each method, but for weak moments and moves worth under 0.05 eV, and any change that r²SCAN found in a larger supercell is added in each. Unless it's noted otherwise, the r²SCAN and rev-vdW-DF2 values are VASP's, shifted by our DFT code's difference from it on single points in r²SCAN. The HSE06 value comes from the same code and supercells as its levels, with no dispersion forces. The rev-vdW-DF2 value comes from single points in VASP on r²SCAN's structures and spins, at each charge within 0.5 eV of the lowest in r²SCAN. HSE06's and rev-vdW-DF2's formation energies haven't been checked against measurements.", "r²SCAN+rVV10": {"program": "VASP, shifted towards our DFT code", "charge": 1, "energy_eV": -3.81}, "HSE06": {"no_value": "It isn't settled in this method."}, "rev-vdW-DF2": {"program": "VASP, shifted towards our DFT code", "charge": 1, "energy_eV": -3.07}, "agreement": {"on_the_sign": "they agree", "spread_eV": 0.74, "spread_as_percent_of_the_mean_size": 22}}, "explaining_quantities": {"about": "These are for the first supercell, and the charges that came out stable, except those whose energy is only an estimate. Each functional relaxes from the last one's structure, and stops once it's predicted to gain under 8 meV more (16 in r²SCAN, after its first step), so distances may be a few hundredths of an Å off its own minimum, or still the last one's. One k-point can split bonds that should be equal, by as much as 6% for a soft centre in a narrow gap, and so a splitting of that size doesn't show a real distortion. A guest's move off its site may be false too. Orbitals are Kohn–Sham ones at the supercell's one k-point, which misses the band edges, and count from that functional's own valence-band top with no correction for the cell's charge, so they aren't transition levels. The nearest atoms needn't all be bonded.", "host_band_edges_on_r²SCAN+rVV10's_structure_with_the_mean_potentials_aligned": {"r²SCAN+rVV10": {"valence_band_top_eV": 0.0, "conduction_band_bottom_eV": 0.57}, "HSE06": {"valence_band_top_eV": -0.12, "conduction_band_bottom_eV": 0.6}}, "host_static_permittivity_in_r²SCAN_principal_values": [215.4, 215.4, 215.4], "r²SCAN+rVV10": {"moments_and_shares": "within VASP's atomic spheres", "nearest_atoms_of_the_replaced_atom_Å": {"Se": [3.07, 3.07, 3.07, 3.07, 3.07, 3.07]}, "by_charge": {"+1": {"nearest_atoms_Å": {"Se": [2.98, 2.99, 2.99, 2.99, 2.99, 2.99]}, "guest_off_its_site_Å": 0.0, "largest_move_of_a_host_atom_Å": 0.09, "the_cell's_moment_μB": 1, "moment_on_the_guest_μB": 1.02, "highest_filled_orbital": {"percent_on_the_guest": 100}, "lowest_empty_orbital": {"eV": 0.92, "percent_on_the_guest": 12}}}}, "HSE06": {"moments_and_shares": "Hirshfeld's and Voronoi's, in our DFT code", "nearest_atoms_of_the_replaced_atom_Å": {"Se": [3.07, 3.07, 3.07, 3.07, 3.07, 3.07]}, "by_charge": {"+1": {"is_settled": false, "no_atom_moved_in_this_functional": true, "nearest_atoms_Å": {"Se": [2.98, 2.99, 2.99, 2.99, 2.99, 2.99]}, "guest_off_its_site_Å": 0.0, "largest_move_of_a_host_atom_Å": 0.09, "the_cell's_moment_μB": 1, "moment_on_the_guest_μB": 1.03, "highest_filled_orbital": {"eV": -0.45, "percent_on_the_guest": 1}, "lowest_empty_orbital": {"eV": 1.1, "percent_on_the_guest": 0}}}}, "DD-RSH-CAM": {"moments_and_shares": "Hirshfeld's and Voronoi's, in our DFT code", "nearest_atoms_of_the_replaced_atom_Å": {"Se": [3.07, 3.07, 3.07, 3.07, 3.07, 3.07]}, "by_charge": {"+1": {"is_settled": false, "nearest_atoms_Å": {"Se": [2.98, 2.98, 3.01, 3.01, 3.01, 3.01]}, "guest_off_its_site_Å": 0.0, "largest_move_of_a_host_atom_Å": 0.09, "the_cell's_moment_μB": 1, "moment_on_the_guest_μB": 1.02, "highest_filled_orbital": {"eV": -0.47, "percent_on_the_guest": 1}, "lowest_empty_orbital": {"eV": 0.93, "percent_on_the_guest": 0}}}}}, "structure": {"host": {"relaxed_in": "r²SCAN+rVV10", "relaxed_by": "our DFT code", "cell": {"a": 6.141}, "sites": [["Pb", "4a", 0, 0, 0], ["Se", "4b", 0.5, 0.5, 0.5]], "starting_structure": "a measured one from the Crystallography Open Database"}, "defect_in_r²SCAN+rVV10": {"supercell_vectors_Å": [[9.211, 0.0, -9.211], [0.0, 9.211, -9.211], [9.211, 9.211, 0.0]], "the_16_nearest_atoms_from_the_guest_by_charge_Å": {"+1": [["Se", 0.0, -2.98, 0.0], ["Se", 0.01, 2.99, 0.0], ["Se", -2.99, 0.0, 0.01], ["Se", -0.01, -0.01, 2.99], ["Se", 2.99, 0.0, -0.01], ["Se", 0.01, 0.0, -2.99], ["Pb", 0.01, -3.09, -3.07], ["Pb", 0.0, 3.09, 3.08], ["Pb", -3.08, 3.09, 0.0], ["Pb", -3.08, -3.1, 0.01], ["Pb", 0.01, 3.1, -3.09], ["Pb", -3.09, 0.0, 3.09], ["Pb", 3.09, -3.09, 0.0], ["Pb", 3.09, 3.1, 0.0], ["Pb", 3.1, 0.0, -3.09], ["Pb", 0.01, -3.1, 3.09]]}}}, "notes": {"on all the methods": ["Charges from +2 to 0 were calculated, in a supercell of 54 atoms whose images lie 13.0 Å apart. There, at one mean-value k-point, away from Γ, VASP relaxed 18 defect structures with PBEsol, and then, with r²SCAN+rVV10, the best at each charge that the defect held. A relaxation stops, often at its first step in the second functional, once it is predicted to gain under 4 meV more in the first or 8 meV in the second (16 after its first step), and that gain is counted. One that runs out of steps may have up to 50 meV left. The size correction (after Kumagai and Oba) uses a static permittivity of over 200. Of the structures in PBEsol, 8 began from random distortions, at charges of +2 and +1. Where PBEsol left other forms near the best there, the lowest few were relaxed in r²SCAN+rVV10 too. That stage found no clearly lower state that is counted.", "Only the nearest neighbours are listed, so longer bonds may be left out.", "Every value leaves out spin–orbit coupling, which in r²SCAN+rVV10 narrows the host's gap by 0.54 eV (95%).", "The host was relaxed with its symmetry kept. On a coarser k-mesh that both codes took, VASP's gap with the supercell's PAW files differs from our DFT code's in HSE06 by +0.020 eV (+2.7%), and in DD-RSH-CAM by +0.061 eV (+11.4%). The conduction-band bottom is set by our DFT code's gap, so depths below it from VASP's cells would change by as much against VASP's own.", "DD-RSH-CAM's share of exact exchange comes from the electronic permittivity in r²SCAN, and wasn't made self-consistent. Fitted to the screening in the random-phase approximation on r²SCAN's bands, its inverse range is 1.19 Å⁻¹.", "Spin–orbit coupling closes the host's gap in r²SCAN, or nearly does, and may invert its bands, so that gap's change may understate how far the edges move.", "The search can still miss a lower structure. In 91 settled defects of a random sample, twelve further random starting structures at each charge that they held lowered the least energy at some Fermi level by over 0.1 eV in 11, in r²SCAN's first supercell. The median of those falls was 0.4 eV (17% of the gap), and the largest 1.9 eV. Counting unstable charges too, 27 of 424 states fell by over 0.1 eV. This record's values include no such further random structures.", "To scale any error here, 0.1 eV is 14% of this crystal's gap in HSE06. The tests and other runs of ours that the methods' notes cite mostly used earlier builds of the programs."], "on r²SCAN+rVV10": ["Aligned by the mean electrostatic potential, HSE06's valence-band top lies 0.12 eV below r²SCAN+rVV10's, and its conduction-band bottom 0.03 eV above r²SCAN+rVV10's, whose gap is 0.57 eV with the supercell's settings. Unless it is said below, a deep level stays put while those edges move, so its depth changes by that edge's shift.", "With r²SCAN+rVV10, VASP also relaxed the states that are stable or nearly so in a larger supercell, of 128 atoms whose images lie 17.4 Å apart, and corrected them likewise. That changed their energies by +0.06 eV at +2 and +0.13 eV at +1. In that cell they and the perfect crystal were last relaxed with four k-points in place of one, which by itself changed their energies by up to 0.02 eV. The results include those changes, while the structures are the first cell's. Any other charge takes the change of the nearest one that was repeated. Counting from the valence-band top, the first cell alone gave (+1/0) not settled. A still larger cell might move the formation energy by up to as much again, either way.", "The level (+1/0) isn't given: a further electron may well be held like the one before it, but this method can't show how deeply. It isn't known whether the defect can turn negative.", "At a charge of +1, with one unpaired electron and 95% of the atoms' spin on one Ce, it has 6 Se at 2.99 Å, where Pb had 6 Se at 3.07 Å.", "Where Ce has a partly filled d or f shell, its levels are less sure, since r²SCAN misplaces such a shell. Spin–orbit coupling is left out, though it is strong in the f shell of Ce.", "These further numbers aren't settled. A state at a charge of 0 isn't counted, since some of the charge is in a band. If it is counted, then by r²SCAN+rVV10's own states, at +2, +1 and 0, (+1/0) lies 0.32 eV inside the conduction band. A carrier in a wide orbital is counted from its band edge there, and moves with it from r²SCAN to HSE06. The energy of so spread an electron depends on the cell. At its one k-point, the perfect crystal's lowest empty level lies 0.33 eV above the conduction-band bottom.", "These numbers aren't settled, and are only for information. With the Fermi level at the valence-band top, the formation energy came out at −3.45 eV or less at a charge of 0. A bound isn't a run's energy, but that of the next charge with a weakly bound carrier added.", "The formation energies count from the elements at 0 K, and not from a real growth, since a compound that limits that is held out so that predictions can be checked on it. So they don't tell how readily the defect forms, and may be below zero."], "on HSE06": ["Our DFT code then relaxed the perfect cell and three of the defect's structures in HSE06, on the same lattice but without dispersion forces. The perfect cell's atoms hardly moved. The valence-band top is the perfect cell's highest level, moved by HSE06's step from its k-point to the true top, and the gap of 0.7 eV is HSE06's by our DFT code.", "At each structure's end our DFT code searched for a lower electronic state, with the net spin free. The atoms were held in that search, so it can miss a state that is lower only once they have moved. At a charge of +2 it found a state 0.07 eV lower, with a net moment of 2.0 μB, which isn't counted, since a carrier is in a band or a wide orbital there, which gains too much by exchange with itself in so small a cell.", "With r²SCAN+rVV10, VASP also relaxed the states that are stable or nearly so in a larger supercell, of 128 atoms whose images lie 17.4 Å apart, and corrected them likewise. That changed their energies by +0.06 eV at +2 and +0.13 eV at +1. In that cell they and the perfect crystal were last relaxed with four k-points in place of one, which by itself changed their energies by up to 0.02 eV. HSE06 wasn't run in that cell, and its energies at those charges are given the same changes. Any other charge takes the change of the nearest one that was repeated.", "As the Fermi level rises through the gap, the defect's charge goes from +1 to 0. (+1/0) isn't settled: at a charge of 0, a further electron may well be held like the one before it, but this method can't show by how much. It isn't known whether the defect can turn negative.", "Counting from the valence-band top, the study from r²SCAN+rVV10's energies, in the same gap, has (+1/0) not settled.", "At a charge of +1, with one unpaired electron and 98% of the atoms' spin on one Ce, it has 6 Se at 2.99 Å, where Pb had 6 Se at 3.07 Å.", "In HSE06 some of the charge is in a band at a charge of 0, so that state is left out.", "The defect's own relaxation in HSE06 gained 0.03 eV at +2 and 0.00 eV at +1.", "Where Ce has a partly filled d or f shell, its levels are less sure, since its starting structures and spins come from semilocal functionals, and a hybrid too can misplace such a shell. Spin–orbit coupling is left out, though it is strong in the f shell of Ce.", "These further numbers aren't settled. A state at a charge of 0 isn't counted, since some of the charge is in a band. If it is counted, then by HSE06's own states, at +2, +1 and 0, (+1/0) lies 0.28 eV inside the conduction band. The energy of so spread an electron depends on the cell. At its one k-point, the perfect crystal's lowest empty level lies 0.36 eV above the conduction-band bottom, and the electron gains up to 0.08 eV by exchange with itself."], "on DD-RSH-CAM": ["Our DFT code then relaxed the perfect cell and three of the defect's structures in DD-RSH-CAM, on the same lattice but without dispersion forces. The perfect cell's atoms hardly moved. The valence-band top is the perfect cell's highest level, moved by DD-RSH-CAM's step from its k-point to the true top, and the gap of 0.5 eV is DD-RSH-CAM's by our DFT code. DD-RSH-CAM's share of exact exchange falls from 100% at short range to 6% at long range, which is the inverse of the crystal's electronic permittivity, and is half way between at 0.4 Å.", "At each structure's end our DFT code searched for a lower electronic state, with the net spin free. The atoms were held in that search, so it can miss a state that is lower only once they have moved. At a charge of +2 it found a state 0.26 eV lower, with a net moment of 2.0 μB, which isn't counted, since a carrier is in a band or a wide orbital there, which gains too much by exchange with itself in so small a cell.", "With r²SCAN+rVV10, VASP also relaxed the states that are stable or nearly so in a larger supercell, of 128 atoms whose images lie 17.4 Å apart, and corrected them likewise. That changed their energies by +0.06 eV at +2 and +0.13 eV at +1. In that cell they and the perfect crystal were last relaxed with four k-points in place of one, which by itself changed their energies by up to 0.02 eV. DD-RSH-CAM wasn't run in that cell, and its energies at those charges are given the same changes. Any other charge takes the change of the nearest one that was repeated.", "As the Fermi level rises through the gap, the defect's charge goes from +1 to 0. (+1/0) isn't settled: at a charge of 0, a further electron may well be held like the one before it, but this method can't show by how much. It isn't known whether the defect can turn negative.", "Counting from the valence-band top, the study from r²SCAN+rVV10's energies, in HSE06's gap of 0.7 eV, has (+1/0) not settled.", "At a charge of +1, with one unpaired electron and 99% of the atoms' spin on one Ce, it has 6 Se at 2.98 to 3.01 Å, where Pb had 6 Se at 3.07 Å.", "In DD-RSH-CAM some of the charge is in a band at a charge of 0, so that state is left out.", "The defect's own relaxation in DD-RSH-CAM gained 0.05 eV at +2 and 0.00 eV at +1.", "Where Ce has a partly filled d or f shell, its levels are less sure, since its starting structures and spins come from semilocal functionals, and a hybrid too can misplace such a shell. Spin–orbit coupling is left out, though it is strong in the f shell of Ce.", "These further numbers aren't settled. A state at a charge of 0 isn't counted, since some of the charge is in a band. If it is counted, then by DD-RSH-CAM's own states, at +2, +1 and 0, (+1/0) lies 0.27 eV inside the conduction band. The energy of so spread an electron depends on the cell. At its one k-point, the perfect crystal's lowest empty level lies 0.36 eV above the conduction-band bottom, and the electron gains up to 0.10 eV by exchange with itself."]}, "run_times": ["HSE06 single point, with a search for lower states, in our DFT code (54 atoms): 208 s on 8 vCPUs (AMD EPYC).", "HSE06 relaxation, with a search for lower states, in our DFT code, 4 runs (54 atoms): 107 to 4,211 s each on 8 vCPUs (AMD EPYC, Intel Xeon).", "HSE06 band edges of the host in our DFT code (2 atoms): 6 s on 16 vCPUs (AMD EPYC).", "DD-RSH-CAM single point, with a search for lower states, in our DFT code (54 atoms): 393 s on 8 vCPUs (AMD EPYC).", "DD-RSH-CAM relaxation, with a search for lower states, in our DFT code, 4 runs (54 atoms): 129 to 12,081 s each on 8 vCPUs (AMD EPYC, Intel Xeon).", "DD-RSH-CAM band edges of the host in our DFT code (2 atoms): 6 s on 16 vCPUs (AMD EPYC).", "HSE06 single point of a reference in our DFT code, 2 runs (1 atoms): 15 s each on 8 vCPUs (AMD EPYC).", "r²SCAN+rVV10 single point, with a search for lower states, in our DFT code, 2 runs (54 atoms): 60 to 425 s each on 8 vCPUs (AMD EPYC, Intel Xeon).", "r²SCAN+rVV10 single point of a reference in our DFT code, 2 runs (1 atoms): 4 s each on 8 vCPUs (AMD EPYC)."]}